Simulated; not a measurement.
{"formula": "Fe3Al2Si4", "space_group": "Cmcm", "property": "surface energy and work function", "of": {"face": "(1 0 0)", "termination": "Fe3Al2Si4, with Fe3Al2Si4 at 1.81 Å beneath it as cut"}, "method": {"name": "r²SCAN on a slab", "program": "dft", "known_error": "In our r²SCAN tests, work functions were 0.2 eV too low on average and up to 0.7 (37 faces of 16 crystals), and five elements' mean surface energies within 21% of measurement; compounds' are untested."}, "notes": ["The slab has no spin, so any moment that Fe would take up at the face is left out.", "The surface stress is rough: in our test on one face of a metal, it went from 0.8 to 1.9 N/m with the mesh and the thickness.", "The cut breaks 23.2 Fe–Si (2.26 to 2.53 Å), 13.2 Al–Si (2.54 to 2.61 Å), 6.6 Fe–Al (2.53 Å) and 3.3 Si–Si (2.48 Å) bonds per nm², for the two new faces together.", "The slab is bare and stoichiometric. A learned potential (PET-OMat) chose its cut and starting positions, from which r²SCAN relaxed it. A reconstruction may have been missed, and no other thickness was tried.", "The remaining notes are on the crystal's structure and ground state.", "r²SCAN puts the magnetic metals Cr, Fe and Co too low in energy beside many of their compounds, so one that has been made can seem unstable, most of all where that element is among its competing phases."], "structure": {"cell": {"a": 3.626, "b": 12.121, "c": 9.977}, "sites": [["Fe", "4c", 0, 0.1471, 0.25], ["Fe", "8f", 0, 0.35, 0.1258], ["Al", "8f", 0, 0.4425, 0.6097], ["Si", "4c", 0, 0.7585, 0.25], ["Si", "4c", 0, 0.9539, 0.25], ["Si", "8f", 0, 0.1809, 0.0134]], "relaxed_in": "r²SCAN", "starting_structure": "a measured one from the Crystallography Open Database", "slab": {"atoms": 108, "thickness_A": 10.9, "surface_cell": {"a": 9.98, "b": 12.12, "gamma": 90.0}}}, "values": {"surface_energy_J_per_m2": 2.12, "work_function_eV": 4.9, "tensile_surface_stress_averaged_over_directions_N_per_m": 1.4, "outer_atoms_move_out_from_slab_middle_A": {"Si": {"least": -0.13, "greatest": 0.01}, "Fe": {"least": -0.18, "greatest": -0.02}, "Al": 0.02}}, "ground_state": {"method": "r²SCAN", "program": "dft", "energy_above_hull_meV_per_atom": 26, "magnetic_order": "none"}, "run_times": {"this_property": ["The learned potential PET-OMat, first guess at the structure, which DFT may not use (18 atoms): 10 s on 4 vCPUs (Intel Xeon).", "The learned potential PET-OMat, screening and relaxations of candidate slabs, 4 runs (at most 112 atoms): from 53 s (1 face) to 3.6 min (16 faces) on 16 vCPUs (AMD EPYC), summing to 7.7 min.", "r²SCAN relaxation in a fixed cell, 5 runs (cell with vacuum): from 71 s (36 atoms, 40 k-points, 4 steps) to 24 min (72 atoms, 30 k-points, 6 steps) on 16 vCPUs, summing to 67 min.", "r²SCAN single point, 10 runs: from 18 s (18 atoms, 990 k-points) to 8.4 min (72 atoms, 72 k-points, cell with vacuum) on 16 vCPUs, summing to 25 min.", "Together these used 27 vCPU-hours.", "These runs were for 5 cuts of its faces together."]}}